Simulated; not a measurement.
{"formula": "PtIrO4", "space_group": "I4_1md", "property": "altermagnetism and spin splitting", "method": {"name": "r²SCAN", "program": "dft", "known_error": "Its classing of a given order agreed with a second analysis for all 137 antiferromagnets in our tests, so it is as sure as the calculated order and structure."}, "notes": ["These values belong to the calculated collinear order, which may well not be the real one, and another order would have others.", "The values leave out spin–orbit coupling.", "The remaining notes are on the crystal's structure and ground state.", "r²SCAN can choose the wrong magnetic order, or give one to a crystal that really has none."], "caution": "The crystal's structure or ground state is in some doubt; see the notes after the results.", "values": {"is_altermagnet": false, "largest_spin_moment_within_a_sphere_μB": 0.26, "best_other_order_less_best_altermagnet_meV_per_magnetic_atom": -8.2}, "structure": {"cell": {"a": 6.391, "c": 6.325}, "sites": [["Pt", "4a", 0, 0, 0], ["Ir", "4a", 0, 0, 0.4964], ["O", "8b", 0, 0.3052, 0.4996], ["O", "8b", 0, 0.3102, 0.9977]], "relaxed_in": "r²SCAN", "starting_structure": "a calculated one from the Alexandria database"}, "ground_state": {"method": "r²SCAN", "program": "dft", "energy_above_hull_meV_per_atom": 23, "magnetic_order": "antiferromagnetic"}, "notes_on_the_results": {"notes": ["In the calculated order, spins are opposed in 3/4 of the Ir–Ir pairs at 3.57 Å. The real crystal's pattern can be another.", "It isn't an altermagnet, since a translation takes one spin's atoms to the other's, which makes the two spins' bands the same at every k-point. Of the orders that were searched, the best altermagnet lies 8.2 meV per Ir higher. That compares the best order of each sort on the structure and k-points of the search's rougher runs, and so leaves out what each gains by relaxing.", "The remaining notes are on the crystal's structure and ground state.", "In r²SCAN, a gap as narrow as this crystal's is often half the real one, or less.", "The moments vanish in a run with spin–orbit coupling, so the magnetic order that is given may exist only without it."]}}